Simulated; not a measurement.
{"formula": "Hf5MoZn4", "space_group": "P4/mmm", "property": "orbital make-up of the electronic states", "method": {"name": "r²SCAN, with Löwdin's projections of the states", "program": "our DFT code", "known_error": "In our tests on 61 crystals, our DFT code and VASP agreed within 0.05 eV on a centre and 1 point on a share nine times in ten, but another choice of orbitals often changes a share by 10 to 60% of itself, and typically moves a centre by 0.1 eV, or by 0.3 for an early metal's d and 0.7 for a metal's p."}, "notes": ["Our DFT code projects the states on free atoms' orbitals, made orthogonal by Löwdin's method, and our own script averages over energy, so counts and shares are approximate.", "A shell's centre is the mean energy of the middle 80% of its filled states, over all its element's atoms, and its marks are the means around their 10% and 90% points. Its count includes its share of the bonds, so a formally empty shell has one too.", "In our tests against measurement (in arXiv:1505.05245 and arXiv:2007.11150), r²SCAN put the d states of Zn and Cd 1.6 to 3.2 eV too high.", "Energies are from the Fermi level, and states are counted down to −17 eV. A shell may have gaps between its marks, so its centre is a mean and needn't be a level. Weight in a distant band can pull a mark far out, and the centre too.", "Densities of states are of both spins, and are converged to about 5%, except beside narrow peaks and in dips. Those at the Fermi level are averaged over about 0.1 eV, so beside a steep edge they take in its tail.", "The rest of the states lies in shells that aren't named, such as most elements' outer s, or in no orbital, as between the atoms. Most metals' empty p shells aren't projected on, so their neighbours' counts and shares take in part of that weight.", "These states are calculated without spin–orbit coupling, which would split Hf 5d."], "structure": {"cell": {"a": 3.328, "c": 16.168}, "sites": [["Hf", "1a", 0, 0, 0], ["Hf", "2g", 0, 0, 0.2], ["Hf", "2g", 0, 0, 0.4035], ["Mo", "1d", 0.5, 0.5, 0.5], ["Zn", "2h", 0.5, 0.5, 0.0992], ["Zn", "2h", 0.5, 0.5, 0.2995]], "relaxed_in": "r²SCAN", "starting_structure": "a calculated one from the Alexandria database"}, "values": {"filled_shells": {"Hf 5d": {"electrons_per_atom": 3.4, "centre_eV": -1.84, "lower_mark_eV": -5.1, "upper_mark_eV": -0.3}, "Mo 4d": {"electrons_per_atom": 5.5, "centre_eV": -1.62, "lower_mark_eV": -3.2, "upper_mark_eV": -0.5}, "Zn 3d": {"electrons_per_atom": 9.9, "centre_eV": -7.27, "lower_mark_eV": -7.5, "upper_mark_eV": -7.1}}, "states_at_the_fermi_level_per_eV_per_atom": 0.43, "mean_states_per_eV_per_atom_in_ranges_from_the_fermi_level": {"−1.5 to 0 eV": 0.89, "−0.3 to 0 eV": 0.7, "0 to 0.3 eV": 0.38, "0 to 1.5 eV": 0.52}, "shares_at_the_fermi_level_percent": {"Hf 5d": 64, "Mo 4d": 16, "Zn 3d": 1, "the rest": 19}, "states_at_the_fermi_level_per_eV_per_atom_of_its_element": {"Hf 5d": 0.55, "Mo 4d": 0.69, "Zn 3d": 0.01}}, "ground_state": {"method": "r²SCAN", "program": "our DFT code", "energy_above_hull_meV_per_atom": 14, "magnetic_order": "none"}, "notes_on_the_results": {"notes": ["Within 1.5 eV of the Fermi level the density of states, per eV and atom and averaged over about 0.1 eV, is highest (1.13) at −0.70 eV. It stays above half of that from −1.88 to −0.08 eV, which reaches beyond those 1.5 eV. Within 1.5 eV of the Fermi level it is lowest (0.32) at +0.65 eV."]}, "run_times": {"this_property": ["Our DFT code, r²SCAN single point with density of states (10 atoms, 363 k-points, 1,600-point k-mesh for the density of states): 25 s on 16 vCPUs (AMD EPYC)."]}}